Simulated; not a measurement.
{"formula": "WFe3", "space_group": "Immm", "property": "Bader charges", "method": {"name": "r²SCAN, with Bader's analysis of the density", "program": "our DFT code", "known_error": "In our tests on over 100 crystals, our DFT code's and VASP's mean charges of an element differed by 0.01 e in the median, and by about 0.3 e at most, in perchlorates, where our DFT code's match a calculation with all the electrons."}, "notes": ["Sites are numbered by element in the order of the structure's list, and are given only where an element's atoms differ by 0.05 e or more.", "A Bader charge is not an oxidation state: in a salt it's usually smaller, and in an alloy it also counts how the atoms share the space.", "Our own script averages the atoms' charges, and gives any maximum of the density on a bond between two like atoms of a non-metal or metalloid to those atoms.", "Electrons between the atoms, as in an electride, count as an atom's unless the density has a maximum there.", "The values leave out spin–orbit coupling.", "The remaining notes are on the crystal's structure and ground state.", "r²SCAN puts the magnetic metals Cr, Fe and Co too low in energy beside many of their compounds, so one that has been made can seem unstable, most of all where that element is among its competing phases.", "r²SCAN can give a metal moments that are too large, or that the real one lacks, and can choose the wrong order."], "values": {"mean_charges_e": {"W": 0.19, "Fe": -0.06}, "charges_of_unlike_sites_e": {"Fe1": -0.15, "Fe2": -0.02}, "mean_basin_volumes_Å3": {"W": 15.4, "Fe": 11.6}}, "structure": {"cell": {"a": 2.972, "b": 4.109, "c": 8.201}, "sites": [["W", "2a", 0, 0, 0], ["Fe", "2c", 0.5, 0.5, 0], ["Fe", "4j", 0.5, 0, 0.2544]], "relaxed_in": "r²SCAN", "starting_structure": "a calculated one from the Alexandria database"}, "ground_state": {"method": "r²SCAN", "program": "our DFT code", "energy_above_hull_meV_per_atom": 126, "magnetic_order": "ferrimagnetic"}, "run_times": {"this_property": ["Our DFT code, r²SCAN single point with Bader charges (4 atoms, 4,096 k-points, spin-polarised): 54 s on 16 vCPUs (Intel Xeon)."]}}